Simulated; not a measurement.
{"step": "Ru(EtCp)2* → Ru(cyclo[C(CHCH3)CHCHCHCH])(EtCp)* + H*", "covered_by": "O*, 12 in the cell, or 7.5 a nm²", "abbreviations": {"EtCp": "ethylcyclopentadienyl, C7H9"}, "face": "Ru(0001)", "about": "Part of a network of reactions for the thermal atomic layer deposition of Ru on itself. The slab was cut from the crystal at rev-vdW-DF2's lattice (a = 2.711, c = 4.276 Å), and is 6.4 Å thick, with its lowest 50% of atoms held. In rev-vdW-DF2's tests of this slab with Cl, CO and an adatom, a finer k-mesh than the energies' moved an energy of adsorption by up to 0.01 eV (0.5%), a wider cell (where the site was the same) by 0.01 eV (0.6%), and more held layers by 0.07 eV (3.3%), where the percentages are of those energies' mean size.", "method": "Plane-wave PAW DFT in our DFT code. rev-vdW-DF2 made the structures and vibrations, from starts that learned potentials proposed, and r²SCAN+rVV10, optB88-vdW and RPBE are single points on those structures. optB88-vdW is close kin to rev-vdW-DF2, so their agreement shows little. RPBE has no dispersion, so it binds large fragments too weakly, to the slab and to each other. A star marks what is adsorbed. Energies are electronic, with no zero-point energy unless they say so. PET-MAD ran with D3 dispersion. The slab is Ru100, with its lowest 50 atoms held, in a cell of 1.59 nm² by 27.5 Å, with a dipole correction. Its k-mesh is 2×2 shifted for structures and 3×3 shifted for energies, which are extrapolated from a Gaussian smearing of 0.2 eV. Each energy had a search for lower electronic states. rev-vdW-DF2's also tested for a magnet, and the other methods have spin only where it found one. In a bond or a structure the slab's atoms are marked (s) and the layer's (l), and z is from the slab's highest atom under the layer alone. Atoms count as bonded within 1.22 times the sum of their covalent radii plus 0.1 Å, and hollows of different stacking aren't told apart. Wavenumbers are with the slab held still, so by the reduced mass the stretch of a bond to one of its atoms is too low, by up to about half where that atom is much the lighter. The layer is held still too, so the stretch of a heavy atom's bond to one of its light atoms can be several times too low. The layer's copies are spectators, and whatever the equation names is added to them. Every structure has that same count, which stay whole on the slab but are arranged anew, and its energy is taken against the layer alone, as its own search arranged it, which needn't be the lowest way. What is added can squeeze the spectators into the rest of a small cell, which can cost more than on a wide face at this coverage. Only a metal atom that is added, bare or in a complex, may bond to spectators, and not if one of its ligands is their like. Any other bond to one counts as another species, and so as another step. Whether such a layer would form, or last at a process's temperature, isn't tested here. Each reactant and product is at its lowest found, in a cell of its own with the whole layer. But Ru(EtCp)2* was sought by landing the free molecule, so a lower form may lie behind a barrier. A path may pass through such a form, and the values still count from the given one.", "the_layer_alone_in_rev-vdW-DF2": {"copies_by_their_bonds": {"O to 3 Ru": 12}}, "search": "The learned potential PET-MAD began 18 scans and 40 guesses with the bonds half made, tried tops in 80 further arrangements of the spectators, and refined the lowest. DFT tried 3 of its lowest paths, and a lower one may exist. Moves between sites, of the spectators too, are taken to be faster than the step.", "known_errors": ["Against 15 barriers of small molecules on Ru, Rh, Ir and NiAl, derived from measurements (three are those of functionals that match molecular beams, one of them RPBE), the mean absolute error was 0.41 eV (46% of the mean size) in rev-vdW-DF2, 0.50 (55%) in r²SCAN+rVV10, 0.35 (39%) in optB88-vdW and 0.16 (18%) in RPBE. On average rev-vdW-DF2 put the 7 from the gas 0.56 eV (77%) too low, the 5 splittings on the surface 0.29 eV (31%) too low and the 3 recombinations 0.28 eV (22%) too high. In rev-vdW-DF2, 29 differences between them of over 0.2 eV (0.87 on average) were 58% off, and 86% had the right sign. So rev-vdW-DF2 missed our pass mark (0.2 eV and 25%, with differences under 50% off and 85% right in sign). RPBE met it. Trends between faces are barely tested. No measured case had a halogen, a precursor or a large ligand, or was on Mo or a silicide.", "In all 26 whole reactions that were checked against tabulated enthalpies (of metal halides, carbonyls and RuO₄), all four methods put the way from the gaseous precursor to the film too far uphill, by a mean 1.6 to 1.9 eV a molecule (47% to 57% of the mean size). Their spread doesn't show this error, and how it's shared among the steps is unknown.", "That check is of clean faces. Among spectators only two values were checked, water's binding among O on Ru and CO's barrier to burning among O on Rh (with 0.44 of a layer, against the measured 0.5), and the mean absolute error was 0.18 eV (20% of the mean size) in rev-vdW-DF2, 0.33 (37%) in r²SCAN+rVV10, 0.18 (21%) in optB88-vdW and 0.27 (30%) in RPBE. These are too few for a pass.", "A lower arrangement may exist. A fragment that is no step's reactant has seldom had such a start.", "Of 161 random states and tops on covered faces, a search twice as long from another seed found one lower by over 0.1 eV for 29 (18%), by 1.12 eV at most, and only a higher one for 25. It found one for 1 of the 2 that had none.", "In 14 random cases with no spin in the narrower cells, VASP's r²SCAN+rVV10 gave the saddles' heights over their two ends within 0.008 eV of this program's on average (1.0% of their mean size), and 0.04 eV at worst."], "outcome": "The top is a saddle that was converged on DFT's forces, with a negative curvature along its mode. DFT relaxations from its two sides gave the structures before and after it. Those could stop at 0.05 eV/Å, so either may be a shelf and no true minimum.", "top_above_the_reactants_eV": {"covered": {"rev-vdW-DF2": 0.89, "r²SCAN+rVV10": 0.93, "optB88-vdW": 0.89, "RPBE": 1.0, "range": "0.11 eV, 12% of their mean size (0.04 eV without RPBE)"}, "clean": {"rev-vdW-DF2": 0.39, "r²SCAN+rVV10": 0.37, "optB88-vdW": 0.52, "RPBE": 0.7}}, "top_above_the_free_molecule_eV": {"covered": {"rev-vdW-DF2": -0.43, "r²SCAN+rVV10": -0.7, "optB88-vdW": -0.52, "RPBE": 1.76, "range": "2.46 eV, 289% of their mean size (0.27 eV without RPBE)", "signs": "differ, but only by RPBE's"}, "clean": {"rev-vdW-DF2": -1.06, "r²SCAN+rVV10": -1.46, "optB88-vdW": -0.93, "RPBE": 1.27}}, "rise_of_the_top_from_the_clean_face_eV": {"rev-vdW-DF2": 0.63, "r²SCAN+rVV10": 0.76, "optB88-vdW": 0.41, "RPBE": 0.49, "range": "0.35 eV, 61% of their mean size (0.35 eV without RPBE)", "signs": "agree"}, "rates": {"about": "By transition-state theory, at kT/h over the highest in free energy of the top and the two sides, with no tunnelling, diffusion or count of equivalent paths. Where two fragments meet, a constant is per site, and is to be multiplied by both coverages. The adsorbate's atoms vibrate harmonically on a rigid slab, with imaginary modes and those under 50 cm⁻¹ raised to that, which understates the entropy of what is loosely bound. They leave out the layer's own vibrations and the entropy of its arrangements. The products apart have no energy here, so no rise to them is counted.", "°C": [200, 300, 400], "forward": {"rev-vdW-DF2_zero_point_change_to_the_top_eV": -0.14, "rev-vdW-DF2_prefactor_over_the_top_at_300_°C_per_s": "4.4e+12", "log10_rate_constant_per_s": {"rev-vdW-DF2": [4.6, 6.1, 7.1], "r²SCAN+rVV10": [4.2, 5.8, 6.8], "optB88-vdW": [4.6, 6.1, 7.1], "RPBE": [3.4, 5.1, 6.3], "range": [1.2, 1.0, 0.8], "range_without_RPBE": [0.4, 0.3, 0.3]}}, "from_the_gas": {"about": "Of an ideal gas that is trapped at every collision, and then either leaves or takes this step, on 15 sites a nm². It assumes a free way to where the path begins, which may be a ready hole in the layer, so the real chance may be orders of magnitude lower.", "collisions_per_site_and_s_at_10_Pa": [4800.0, 4300.0, 4000.0], "log10_chance_per_collision_if_the_way_in_is_free": {"rev-vdW-DF2": [-0.2, -0.7, -1.2], "r²SCAN+rVV10": [0.0, 0.0, -0.1], "optB88-vdW": [0.0, -0.2, -0.6], "RPBE": [-23.0, -19.8, -17.6], "range": [23.0, 19.8, 17.5], "range_without_RPBE": [0.2, 0.7, 1.1]}}}, "in_rev-vdW-DF2": {"apart": {"Ru(EtCp)2*": "C to 1 Ru (×2); C to 3 Ru"}, "along_the_path": {"before": {"eV_against_the_top_on_the_structures_mesh": -0.61, "parting_C22–H24_Å": 1.15, "bonded": "H to 1 Ru; C to 1 Ru"}, "top": {"eV_against_the_top_on_the_structures_mesh": 0.0, "parting_C22–H24_Å": 1.66, "bonded": "C to 1 Ru (×2); H to 1 Ru"}, "after": {"eV_against_the_top_on_the_structures_mesh": -0.29, "parting_C22–H24_Å": 2.34, "bonded": "C to 1 Ru (×2); H to 3 Ru"}}, "at_the_top": {"bonds_to_the_slab_Å": {"C22–Ru(s)": [2.4], "H24–Ru(s)": [1.71], "C32–Ru(s)": [2.36]}, "own_bonds_Å": {"C2–C6": 1.53, "Ru1–C9": 2.21, "C6–C9": 1.5, "Ru1–C10": 2.19, "C9–C10": 1.44, "Ru1–C12": 2.18, "C10–C12": 1.43, "Ru1–C14": 2.17, "C12–C14": 1.44, "Ru1–C16": 2.19, "C9–C16": 1.44, "C14–C16": 1.43, "C18–C22": 1.52, "Ru1–C25": 2.18, "C22–C25": 1.47, "Ru1–C26": 2.21, "C25–C26": 1.43, "Ru1–C28": 2.21, "C26–C28": 1.43, "Ru1–C30": 2.17, "C28–C30": 1.43, "Ru1–C32": 2.21, "C25–C32": 1.47, "C30–C32": 1.46}, "bader_charge_e": 0.19, "bader_charges_e": {"Ru1": 0.64, "C2": 0.04, "C6": 0.07, "C9": -0.08, "C10": -0.11, "C12": -0.1, "C14": -0.1, "C16": -0.1, "C18": 0.04, "C22": -0.1, "C25": -0.1, "C26": -0.09, "C28": -0.07, "C30": -0.12, "C32": -0.26}, "work_function_eV": {"the_layer_alone": 6.06, "with_it": 4.66}, "wavenumbers_cm-1": "864i 28 32 40 51 67 80 91 99 110 172 174 201 224 229 260 261 323 361 368 376 397 415 447 458 471 531 553 582 595 606 615 635 677 764 796 802 806 820 823 836 852 868 875 881 891 895 969 971 983 1008 1016 1022 1029 1038 1045 1051 1057 1067 1155 1191 1213 1219 1245 1258 1299 1318 1342 1349 1357 1360 1364 1375 1383 1421 1422 1430 1435 1439 1447 1454 1647 2885 2908 2926 2940 2950 2986 2999 3001 3018 3032 3129 3129 3134 3142 3142 3150 3154", "to_the_nearest_spectators_Å": ["H23–O(l) 2.22", "H31–O(l) 2.82", "C18–O(l) 2.95"], "structure_Å": "Ru1 0.00 0.00 4.46; C2 3.26 -2.05 3.73; H3 2.90 -1.33 2.98; H4 3.71 -2.89 3.19; H5 4.06 -1.55 4.30; C6 2.13 -2.54 4.64; H7 1.41 -3.13 4.05; H8 2.54 -3.23 5.39; C9 1.40 -1.45 5.36; C10 1.85 -0.11 5.63; H11 2.80 0.32 5.30; C12 0.84 0.57 6.39; H13 0.90 1.60 6.75; C14 -0.24 -0.34 6.60; H15 -1.16 -0.13 7.14; C16 0.10 -1.58 5.97; H17 -0.52 -2.48 5.94; C18 1.59 3.26 3.22; H19 2.51 3.77 2.90; H20 0.79 4.01 3.26; H21 1.75 2.87 4.24; C22 1.27 2.09 2.31; H23 2.16 1.46 2.17; H24 0.47 3.00 1.18; C25 0.11 1.27 2.69; C26 -1.04 1.67 3.45; H27 -1.21 2.66 3.86; C28 -1.93 0.56 3.56; H29 -2.90 0.57 4.06; C30 -1.37 -0.55 2.87; H31 -1.80 -1.55 2.78; C32 -0.12 -0.11 2.26; H33 0.71 -0.80 2.02; Ru(s) 1.35 2.27 -0.08; Ru(s) -0.01 -0.08 -0.09; O(l) 3.97 0.70 1.14; O(l) -1.34 -3.84 1.20; O(l) 1.46 5.39 1.18"}}, "notes": ["In RPBE the reactant lies above the free molecule at this structure, so barriers and rates from that state mean little there."], "doubts": ["The barrier to getting through the layer from the gas has no estimate here, and may be what limits this step."], "run_times": ["a search for a fragment's layers with the learned potential PET-MAD (137 atoms): 3,325 s on 16 vCPUs (AMD EPYC).", "anneals by molecular dynamics, and relaxations with a learned potential, and not DFT (112 atoms): 113 s on one shared H100.", "relaxations with a learned potential, and not DFT (112 atoms): 1 s on one shared H100.", "rev-vdW-DF2 relaxation of a slab in our DFT code, 4 runs (112 atoms): 83 to 99 s each on 16 vCPUs (AMD EPYC).", "rev-vdW-DF2 single point on a slab in our DFT code, with a search for lower electronic states, 4 runs (112 to 145 atoms): 66 to 1,551 s each on 16 vCPUs (AMD EPYC).", "a search for a fragment's poses with the learned potential PET-MAD (133 atoms): 593 s on 16 vCPUs (AMD EPYC).", "a search for a step's saddles with the learned potential PET-MAD, 2 runs (133 to 145 atoms): 1,042 to 3,010 s each on 16 vCPUs (AMD EPYC).", "a search for a fragment's poses among spectators with the learned potential PET-MAD (145 atoms): 540 s on 16 vCPUs (AMD EPYC).", "rev-vdW-DF2 search for a saddle and its ends in our DFT code, with the learned potential PET-MAD choosing the steps (145 atoms): 2,634 s on 16 vCPUs (AMD EPYC).", "r²SCAN+rVV10 single point on a slab in our DFT code, with a search for lower electronic states, 2 runs (112 to 145 atoms): 411 to 657 s each on 16 vCPUs (AMD EPYC).", "optB88-vdW single point on a slab in our DFT code, with a search for lower electronic states, 2 runs (112 to 145 atoms): 93 to 195 s each on 16 vCPUs (AMD EPYC).", "RPBE single point on a slab in our DFT code, with a search for lower electronic states, 2 runs (112 to 145 atoms): 111 to 148 s each on 16 vCPUs (AMD EPYC).", "rev-vdW-DF2 force constants of an adsorbate by finite differences in our DFT code, 6 runs (145 atoms): 1,426 to 1,823 s each on 16 vCPUs (AMD EPYC)."]}